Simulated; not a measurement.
{"formula": "ZnSiO3", "space_group": "C2/c", "property": "point defect", "of": {"defect": "interstitial H"}, "method": {"name": "HSE06 supercell at one k-point, with the atoms held where r²SCAN left them after a search in PBEsol, and corrected for its size", "program": "VASP 6.6.1, with our DFT code for the band gap and the permittivities, and pydefect 0.10.1 for the correction", "known_error": "Hydrogen's levels were 0.09 eV from measured ones on average in eight semiconductors, though in wide gaps it came out deep where a shallow state is also seen."}, "notes": ["Charges from +1 to −1 were calculated, in a supercell of 80 atoms whose images lie 9.8 Å apart. There, at one mean-value k-point, away from Γ, VASP relaxed twelve defect structures with PBEsol, and then, with r²SCAN, the best at each charge that the defect held. A relaxation stops, often at its first step in the second functional, once it is predicted to gain under 4 meV more in the first or 8 meV in the second, and that gain is counted. One that runs out of steps may have up to 50 meV left. The size correction (after Kumagai and Oba) uses a static permittivity of 6.1 to 9.9 by axis.", "Only its likeliest places were calculated, so a lower one may have been missed. Only the nearest neighbours are listed, so longer bonds may be left out.", "The remaining notes are on the crystal's structure and ground state.", "The measured crystal that matches it was made under high pressure, and may be only metastable at normal pressure.", "The gap in r²SCAN is typically 20 to 30% too narrow, by our tests."], "caution": "Some of these results are doubtful; see the notes after them.", "values": {"host_band_gap_eV": 5.54, "stable_charges": [1, -1], "transition_levels": [{"charges": "+1/-1", "above_valence_band_eV": 4.44, "below_conduction_band_eV": 1.1}]}, "structure": {"cell": {"a": 9.8, "b": 9.204, "c": 5.294, "beta": 111.72}, "sites": [["Zn", "4e", 0, 0.109, 0.25], ["Zn", "4e", 0, 0.766, 0.25], ["Si", "8f", 0.1976, 0.4154, 0.2334], ["O", "8f", 0.1207, 0.2606, 0.1253], ["O", "8f", 0.1231, 0.0865, 0.644], ["O", "8f", 0.1448, 0.4735, 0.4737]], "relaxed_in": "r²SCAN", "starting_structure": "a measured one from the Crystallography Open Database"}, "ground_state": {"method": "r²SCAN", "program": "our DFT code", "energy_above_hull_meV_per_atom": 28, "magnetic_order": "none"}, "notes_on_the_results": {"notes": ["VASP then ran HSE06 on four of the defect's structures and on the perfect cell, with the atoms held. Those are the states that were stable in r²SCAN or might become so, and the hybrid hasn't tested any other charge. The valence-band top is the perfect cell's highest level, moved by r²SCAN's step from its k-point to the true top, and the gap of 5.5 eV is HSE06's by our DFT code.", "As the Fermi level rises through the gap, the defect's charge goes from +1 to −1. (+1/−1) lies 4.44 eV above the valence-band top and 1.10 eV below the conduction-band bottom. It takes more than one electron at once (negative U), and there the charge 0 lies 1.01 eV higher by a hydrogen-like estimate.", "Counting from the valence-band top, the study from r²SCAN's energies, in the same gap, has (+1/−1) at 4.35 eV.", "At a charge of +1, it has 1 O at 0.99 Å. At a charge of −1, it has 1 Si at 1.66 Å and 1 Zn at 1.80 Å.", "HSE06 often makes so wide a gap too narrow, by a few tenths of an eV or, in the widest, by over 2 eV, so levels may lie further from one edge or both than is given, and one just inside the true gap may be missed."]}, "run_times": {"this_property": ["Our DFT code, r²SCAN single point (20 atoms, 45 k-points): 14 s on 4 vCPUs (Intel Xeon Platinum 8259CL).", "Our DFT code, HSE06 single point with band energies (20 atoms, 24 k-points, bands at 1 k-point): 40 s on 16 vCPUs (AMD EPYC).", "Our DFT code, r²SCAN single point with band energies (20 atoms, 90 k-points, bands at 4 k-points): 15 s on 4 vCPUs (AMD EPYC).", "Our DFT code, r²SCAN DFPT Γ-point phonons, permittivity and Born charges with their ground state (20 atoms, 45 k-points, further k-points of its own for the field's response): 4 s on one H100 GPU.", "pydefect, finite-size charge corrections, 18 runs: 2 to 3 s each on 4 vCPUs (AMD EPYC), summing to 46 s.", "Its runs, timed or not, include those on the perfect crystal, and the semilocal search for the defect's structures."]}}